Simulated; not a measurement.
{"formula": "NH4InCl4", "space_group": "I4_1/a", "property": "relaxed structure and formation energy", "method": {"name": "r²SCAN+rVV10", "program": "dft", "known_error": "On molecular and organic crystals with hydrogen in our tests, none with a Hubbard U, it put 14 formation energies 0.1 eV per atom below their measured enthalpies, and made volumes 5% too small, on average. Its competing phases and elements may have used any of our builds. Put on one zero, their energies agreed within 0.13 meV per atom in nine of ten, but about one magnetic run in fifty ended in another state."}, "notes": ["The hull is built from a list of measured and predicted phases of these elements, in the same method. Most of those were relaxed by a learned potential and then loosely by DFT, which in a few left the potential's cell as it was.", "The formation energy leaves out zero-point energy, which matters with so much hydrogen, and in our tests those of compounds rich in N–H bonds lay 0.06 to 0.19 eV per atom below their measured enthalpies.", "The cohesive energy is relative to free atoms, and not to free molecules.", "Our list of phases has no other structure of this formula, so none was compared.", "In a crystal of molecules, the gap in r²SCAN+rVV10 was typically 35 to 45% narrower than by G₀W₀ in our tests."], "structure": {"origin_choice": 2, "cell": {"a": 6.992, "c": 14.879}, "sites": [["N", "4a", 0, 0.25, 0.125], ["H", "16f", -0.0433, 0.1388, 0.1651], ["In", "4b", 0, 0.25, 0.625], ["Cl", "16f", 0.1684, 0.0155, 0.7105]], "relaxed_in": "r²SCAN+rVV10", "before_relaxation": {"source": "a calculated one from the Materials Project", "space_group": "I4_1/a", "origin_choice": 2, "cell": {"a": 7.164, "c": 15.649}, "sites": [["N", "4a", 0, 0.25, 0.125], ["H", "16f", 0.0026, 0.1331, 0.1634], ["In", "4b", 0, 0.25, 0.625], ["Cl", "16f", 0.1468, 0.0118, 0.7095]]}}, "values": {"formation_energy_eV_per_atom": -1.0, "energy_above_hull_meV_per_atom": 8, "cohesive_energy_eV_per_atom": 3.2, "band_gap_eV": 4.21, "gap_is_direct": true, "least_direct_gap_eV": 4.21, "density_g_per_cm3": 2.51, "volume_Å3_per_atom": 18.19, "magnetic_order": "none", "dimensions_of_bonding": 0, "is_polar": false, "nearest_neighbours_Å": {"N–H": 1.03, "H–Cl": 2.31, "In–Cl": 2.39}, "neighbours": {"N": "4 H at 1.03 Å", "H": "1 N at 1.03 Å, facing 1 Cl at 2.31 Å (N–H···Cl 158°)", "In": "4 Cl at 2.39 Å [InCl₄ tetrahedron, angles 107 to 116°]", "Cl": "1 H at 2.31 Å (bonded to another atom) and 1 In at 2.39 Å"}, "lowest_mixture_of_other_formulas": [{"formula": "NH4Cl", "space_group": "P-43m", "share_of_atoms": 0.6, "formation_energy_eV_per_atom": -0.706, "structure_is_from": "the Materials Project"}, {"formula": "InCl3", "space_group": "C2/m", "share_of_atoms": 0.4, "formation_energy_eV_per_atom": -1.461, "structure_is_by_analogy": true}], "energy_above_that_mixture_meV_per_atom": 8}, "notes_on_the_results": {"notes": ["DFT reaches this structure both by itself and after a learned potential has taken the relaxation's first steps. No distortion of lower symmetry was looked for, except any that an order of spins or orbitals brings, so the crystal may be unstable against one.", "The strongest bonds, judged by their lengths, form separate NH₄ and InCl₄ groups, and the shortest contact between those is H–Cl at 2.31 Å. Between atoms other than H it is N–Cl at 3.23 Å.", "The formation energy is relative to N₂ molecules, H₂ molecules, fcc In and Cl₂ molecules.", "The relaxed crystal is itself among the listed phases, one from the Materials Project, and the Materials Project or the COD lists a sample in its space group.", "No moments survive from a start with parallel spins.", "The band gap is direct, at Γ."]}, "run_times": {"relaxation_and_ground_state": ["r²SCAN+rVV10 single point, 2 runs (20 atoms, 32 k-points, spin-polarised): 12 to 17 s each on 4 vCPUs (AMD EPYC).", "r²SCAN+rVV10 relaxation, 3 runs (20 atoms): from 8 s (16 k-points, 6 steps) to 11 s (32 k-points, 9 steps) on 16 vCPUs (AMD EPYC), summing to 27 s.", "r²SCAN+rVV10 relaxation (20 atoms, 16 k-points, 4 steps): 12 s on 4 vCPUs (AMD EPYC).", "r²SCAN+rVV10 single point with band energies (20 atoms, 32 k-points, bands at 34 k-points): 8 s on 16 vCPUs (AMD EPYC).", "r²SCAN+rVV10 single point with band energies (20 atoms, 32 k-points, bands at 3 k-points): 7 s on 4 vCPUs (AMD EPYC).", "Together these used 13 vCPU-minutes."]}}